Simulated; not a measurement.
{"material": "amorphous Si₀.₇Hf₀.₃O₂ on monolayer WSe₂", "family": "amorphous insulators on monolayer channels", "design": {"channel": "WSe2", "host": "Si", "guest": "Hf", "share": 0.3, "nitrogen": 0}, "what": "one periodic stack of amorphous Si₀.₇Hf₀.₃O₂ and monolayer WSe₂, with two interfaces", "formula": "Hf13W12H8O90Se24Si30", "method": "A stack is periodic, with one perfect trigonal prismatic sheet of 12 formula units between the two faces of a film of the insulator. The film was melted and quenched alone by the learned potential PET-MAD, with every mass set to 25 u, and four hydrogens on each face, which extra anions balance (two H₂O in an oxide). Restraints kept it within 21 Å, the anions apart, and each hydrogen on an anion near its face. That potential, with D3's dispersion, laid the sheet on the film and set the stack's height. Then r²SCAN+rVV10 relaxed its atoms for up to about eight steps at Γ, and r²SCAN at one other k-point lined up the sheet and the film's middle by the potentials at their atoms. The insulator's edges are medians over 6 cells of the glass alone, which PET-MAD quenched and r²SCAN relaxed. They are from PBE0 with 1/ε∞ of exact exchange, in one snapshot of PET-MAD's zero-point and 300 K vibrations. The sheet is cut from the 2H crystal, as r²SCAN+rVV10 relaxes that. Its edges are the free sheet's in HSE06, each moved as spin–orbit coupling moves r²SCAN's. The code is our DFT code, but for the crystal, the spin–orbit shifts and the glass's ε∞, which are VASP's.", "check_against_measurements": {"summary": "This method failed its check, against 20 barriers for holes by photoemission on MoS₂ and WS₂ of one or more layers. A change of insulator was 1.31 eV off (root mean square), where 0.5 was allowed and predicting no change gives 1.28. The values were 1.0 eV off, and the worst, one each of TiO₂ and ZnO, 2.5 eV. Three changes of channel on silica were 0.95 eV off, against 0.57. Six conduction edges by internal photoemission were from 0.4 eV too low to 1.4 eV too high. These figures are from before hydrogen was tethered to the anions in the melt. The channel's gap, which the barrier for electrons subtracts, is unchecked, as are the density, the permittivity and the bonds.", "properties": {}}, "caveats": ["The barriers rest on the dipoles of the film's faces, which the potential and the assumed amount of hydrogen set, and the standard errors leave that out. The potential feels no long-range field, and nothing keeps a film unpolarised. So a stack's barriers are for the film's middle, between faces whose own can differ by 2 eV. An insulator that is grown on a sheet may meet it quite differently, and its screening of the sheet's gap isn't included.", "A stack has a gap if r²SCAN gives it over 0.3 eV at its one k-point. The others are averaged in, and the mean is unsound if they are the majority.", "By our own rule, a cell is partly crystallised if its cations' strongest Bragg peak is over half a perfect crystal's. Glassy ones have 0.15 to 0.4 of it, and some lie between.", "The hybrid's gaps of these glasses can miss those of real films by about 2 eV either way. Silica's is 9.9 eV against a measured 8.9 (Afanas'ev and Stesmans, 2000).", "The quick quench leaves defects in some films, such as molecules of water, or silicon with under four anions."], "against_photoemission": "This very pair wasn't compared. In the check's SiO₂ on multilayer WSe₂, the insulator's conduction edge over the channel's valence edge is 0.41 eV below one group's measured value. This design may miss by another amount.", "this_stack": {"electron_barrier_ev": 2.633, "hole_barrier_ev": 4.048, "r2scan_gap_at_one_k_point_ev": 2.308}, "mean_of_all_stacks": {"electron_barrier_ev": 1.979, "hole_barrier_ev": 4.705, "percent_with_a_gap": 100.0}, "partly_crystallised": false, "strongest_bragg_peak_of_the_cations": 0.182, "closest_pair_across_without_hydrogen": {"atoms": "Se–O", "angstrom": 3.07}, "hydrogens_on_no_anion": 0, "oxygens_with_two_or_more_hydrogens": 1, "silicons_with_under_four_anions": 0, "quench_ps": 13.8, "structure_from_learned_potential": {"lattice_angstrom": [[11.424, 0.0, 0.0], [-5.712, 9.894, 0.0], [0.0, 0.0, 28.154]], "sites_fractional": [["W", 0.1782, 0.6606, 0.0495], ["Se", 0.8457, 0.3285, 0.9903], ["Se", 0.8449, 0.3284, 0.1085], ["W", 0.3451, 0.9958, 0.0492], ["Se", 0.0122, 0.6616, 0.9909], ["Se", 0.0122, 0.6619, 0.1083], ["W", 0.1784, 0.1616, 0.0493], ["Se", 0.8455, 0.8283, 0.9902], ["Se", 0.8462, 0.8294, 0.1088], ["W", 0.3449, 0.4941, 0.0499], ["Se", 0.0122, 0.1623, 0.9902], ["Se", 0.0119, 0.1616, 0.1086], ["W", 0.5139, 0.8293, 0.0497], ["Se", 0.1786, 0.4943, 0.9909], ["Se", 0.1782, 0.4949, 0.1087], ["W", 0.5119, 0.3283, 0.0496], ["Se", 0.1788, 0.9952, 0.9901], ["Se", 0.1784, 0.9953, 0.1082], ["W", 0.6804, 0.6619, 0.0499], ["Se", 0.3454, 0.3285, 0.9905], ["Se", 0.3449, 0.3277, 0.1088], ["W", 0.8459, 0.9951, 0.0493], ["Se", 0.5136, 0.6611, 0.9917], ["Se", 0.5124, 0.6618, 0.1088], ["W", 0.679, 0.162, 0.0493], ["Se", 0.3458, 0.8283, 0.9908], ["Se", 0.3456, 0.8277, 0.1075], ["W", 0.8448, 0.4946, 0.0495], ["Se", 0.512, 0.1619, 0.9902], ["Se", 0.5119, 0.1612, 0.1084], ["W", 0.012, 0.8291, 0.0493], ["Se", 0.6787, 0.4949, 0.9905], ["Se", 0.6786, 0.4945, 0.1088], ["W", 0.0116, 0.3281, 0.0497], ["Se", 0.6789, 0.9951, 0.9902], ["Se", 0.6801, 0.996, 0.1083], ["O", 0.1535, 0.5713, 0.3111], ["Si", 0.6008, 0.7063, 0.4584], ["O", 0.3491, 0.0088, 0.5885], ["O", 0.4462, 0.0862, 0.7231], ["Si", 0.3602, 0.9168, 0.7285], ["Hf", 0.3494, 0.8562, 0.6194], ["Si", 0.0752, 0.4252, 0.3424], ["O", 0.2843, 0.4337, 0.7952], ["O", 0.9929, 0.4837, 0.2355], ["Hf", 0.3735, 0.7367, 0.3343], ["O", 0.6356, 0.8546, 0.44], ["Si", 0.9275, 0.1621, 0.7086], ["Si", 0.6966, 0.3828, 0.5689], ["O", 0.9725, 0.0455, 0.7048], ["O", 0.0322, 0.8005, 0.7931], ["O", 0.2835, 0.9996, 0.2931], ["O", 0.2329, 0.8684, 0.8821], ["Si", 0.3376, 0.4524, 0.4561], ["O", 0.9935, 0.5565, 0.7902], ["Si", 0.9707, 0.8042, 0.5848], ["Si", 0.6733, 0.3794, 0.8059], ["O", 0.0427, 0.494, 0.6253], ["O", 0.1969, 0.0351, 0.7227], ["O", 0.455, 0.6663, 0.6695], ["O", 0.4445, 0.1863, 0.4866], ["O", 0.1393, 0.8461, 0.451], ["Si", 0.4402, 0.0995, 0.4406], ["O", 0.93, 0.58, 0.6881], ["O", 0.0277, 0.7066, 0.6037], ["O", 0.7691, 0.8705, 0.6517], ["O", 0.1363, 0.4826, 0.7097], ["O", 0.1621, 0.3537, 0.351], ["O", 0.0081, 0.9177, 0.6263], ["O", 0.9611, 0.9203, 0.4464], ["O", 0.3712, 0.8249, 0.2743], ["O", 0.7837, 0.4756, 0.4493], ["Hf", 0.259, 0.1067, 0.3417], ["O", 0.6982, 0.279, 0.7724], ["Si", 0.0452, 0.5957, 0.2783], ["O", 0.3306, 0.2174, 0.5652], ["O", 0.2292, 0.6734, 0.4535], ["Si", 0.7101, 0.8756, 0.7986], ["O", 0.2967, 0.8916, 0.7805], ["O", 0.3909, 0.2861, 0.7404], ["O", 0.6711, 0.4602, 0.3389], ["O", 0.5386, 0.5961, 0.5791], ["Si", 0.7683, 0.4079, 0.3197], ["Si", 0.4063, 0.1658, 0.6006], ["O", 0.9187, 0.8118, 0.7143], ["O", 0.9591, 0.3236, 0.3055], ["O", 0.6891, 0.715, 0.5042], ["Si", 0.7347, 0.207, 0.4029], ["O", 0.5332, 0.9329, 0.6377], ["O", 0.7466, 0.3245, 0.2705], ["Si", 0.9419, 0.8941, 0.3889], ["Si", 0.9131, 0.9055, 0.6712], ["O", 0.0027, 0.3792, 0.8404], ["O", 0.6883, 0.0074, 0.8072], ["Hf", 0.0457, 0.979, 0.7722], ["Si", 0.3253, 0.2095, 0.5084], ["O", 0.1167, 0.7485, 0.2604], ["O", 0.3487, 0.3554, 0.4942], ["Hf", 0.1713, 0.7582, 0.8245], ["Si", 0.8405, 0.3939, 0.4796], ["O", 0.9148, 0.7425, 0.38], ["O", 0.8088, 0.7153, 0.5821], ["Si", 0.9379, 0.4728, 0.842], ["O", 0.0702, 0.0068, 0.3594], ["Hf", 0.7561, 0.572, 0.3969], ["O", 0.9949, 0.2409, 0.7568], ["O", 0.5967, 0.7539, 0.8324], ["O", 0.7683, 0.3361, 0.5298], ["Hf", 0.4058, 0.6156, 0.8373], ["O", 0.8696, 0.926, 0.805], ["Si", 0.2705, 0.8809, 0.2595], ["Si", 0.3255, 0.4146, 0.3503], ["O", 0.6702, 0.817, 0.7455], ["O", 0.2188, 0.4121, 0.6301], ["O", 0.8014, 0.4654, 0.6108], ["O", 0.8268, 0.2668, 0.4494], ["Si", 0.0962, 0.4128, 0.6576], ["O", 0.7249, 0.5215, 0.7772], ["O", 0.7797, 0.4145, 0.851], ["O", 0.8626, 0.2137, 0.2181], ["Hf", 0.1153, 0.4361, 0.7776], ["O", 0.1835, 0.1226, 0.8143], ["O", 0.6581, 0.4821, 0.5403], ["Si", 0.6874, 0.92, 0.3872], ["Hf", 0.6412, 0.0913, 0.7573], ["O", 0.2788, 0.8031, 0.3765], ["O", 0.3403, 0.2987, 0.3228], ["O", 0.5227, 0.3077, 0.8267], ["O", 0.5838, 0.1681, 0.4156], ["O", 0.8104, 0.899, 0.3708], ["O", 0.3075, 0.947, 0.2065], ["Hf", 0.6039, 0.8462, 0.6837], ["Hf", 0.3796, 0.5797, 0.6101], ["O", 0.6364, 0.6331, 0.4164], ["O", 0.3532, 0.6572, 0.8977], ["O", 0.568, 0.255, 0.5922], ["O", 0.3882, 0.5681, 0.3319], ["O", 0.7821, 0.3221, 0.3626], ["O", 0.3715, 0.1898, 0.6539], ["O", 0.0016, 0.4913, 0.4863], ["O", 0.6017, 0.0204, 0.2191], ["Si", 0.6727, 0.6278, 0.5517], ["Si", 0.2584, 0.8175, 0.4332], ["Si", 0.0795, 0.928, 0.4805], ["Si", 0.1157, 0.5165, 0.4479], ["O", 0.2687, 0.8346, 0.6844], ["Hf", 0.8995, 0.6454, 0.7474], ["Hf", 0.348, 0.2971, 0.8069], ["O", 0.3706, 0.4127, 0.4048], ["O", 0.4942, 0.9017, 0.7345], ["O", 0.4413, 0.6091, 0.4694], ["O", 0.1861, 0.4279, 0.4587], ["Si", 0.95, 0.5614, 0.6322], ["O", 0.0304, 0.8637, 0.5329], ["O", 0.0233, 0.6084, 0.8766], ["O", 0.7467, 0.0809, 0.3855], ["O", 0.9752, 0.2564, 0.6625], ["Si", 0.8888, 0.3295, 0.2552], ["O", 0.3395, 0.1012, 0.4007], ["O", 0.0519, 0.4769, 0.3936], ["O", 0.3958, 0.9445, 0.4542], ["O", 0.4265, 0.455, 0.8631], ["O", 0.1853, 0.087, 0.4881], ["O", 0.762, 0.0872, 0.7088], ["O", 0.2523, 0.6374, 0.809], ["O", 0.9156, 0.5495, 0.3129], ["O", 0.5611, 0.852, 0.3512], ["O", 0.32, 0.6973, 0.5835], ["Si", 0.3462, 0.1526, 0.7093], ["H", 0.7691, 0.1362, 0.2184], ["H", 0.5521, 0.9538, 0.2435], ["H", 0.3074, 0.89, 0.1812], ["H", 0.5424, 0.055, 0.2112], ["H", 0.4148, 0.6797, 0.924], ["H", 0.2966, 0.9634, 0.8817], ["H", 0.0181, 0.6142, 0.9109], ["H", 0.506, 0.4655, 0.8787]]}, "structure_after_r2scan": {"lattice_angstrom": [[11.424, 0.0, 0.0], [-5.712, 9.894, 0.0], [0.0, 0.0, 28.154]], "sites_fractional": [["W", 0.2154, 0.6795, 0.0478], ["Se", 0.8822, 0.3475, 0.9884], ["Se", 0.8814, 0.3474, 0.1073], ["W", 0.3818, 0.0155, 0.0478], ["Se", 0.0489, 0.6806, 0.9891], ["Se", 0.049, 0.6814, 0.107], ["W", 0.2152, 0.1813, 0.0475], ["Se", 0.8821, 0.8476, 0.9881], ["Se", 0.8828, 0.8481, 0.1069], ["W", 0.3816, 0.5145, 0.0478], ["Se", 0.0487, 0.1817, 0.9882], ["Se", 0.0485, 0.1804, 0.1071], ["W", 0.5505, 0.8483, 0.0477], ["Se", 0.2138, 0.5124, 0.9886], ["Se", 0.2152, 0.5138, 0.1075], ["W", 0.5493, 0.3481, 0.0479], ["Se", 0.2157, 0.0155, 0.9881], ["Se", 0.2146, 0.0153, 0.1068], ["W", 0.7162, 0.6809, 0.0478], ["Se", 0.3827, 0.3483, 0.9885], ["Se", 0.3818, 0.3477, 0.107], ["W", 0.8823, 0.0145, 0.0474], ["Se", 0.5497, 0.6806, 0.9886], ["Se", 0.5494, 0.6811, 0.107], ["W", 0.7155, 0.1806, 0.0477], ["Se", 0.3823, 0.8489, 0.9892], ["Se", 0.3829, 0.8474, 0.1063], ["W", 0.8814, 0.5136, 0.0479], ["Se", 0.5488, 0.1813, 0.9884], ["Se", 0.549, 0.1811, 0.1072], ["W", 0.0491, 0.8487, 0.0474], ["Se", 0.7155, 0.5141, 0.9883], ["Se", 0.7156, 0.5144, 0.1074], ["W", 0.0484, 0.3473, 0.0481], ["Se", 0.7158, 0.0145, 0.988], ["Se", 0.7168, 0.0146, 0.1069], ["O", 0.1466, 0.5699, 0.3119], ["Si", 0.5924, 0.7014, 0.4585], ["O", 0.3388, 0.0015, 0.588], ["O", 0.4351, 0.0766, 0.7239], ["Si", 0.3502, 0.9071, 0.7282], ["Hf", 0.3427, 0.8501, 0.6187], ["Si", 0.0669, 0.4247, 0.3436], ["O", 0.2767, 0.4275, 0.7943], ["O", 0.9872, 0.4815, 0.236], ["Hf", 0.3653, 0.7338, 0.3346], ["O", 0.6283, 0.8509, 0.441], ["Si", 0.9183, 0.1538, 0.7095], ["Si", 0.6857, 0.3758, 0.5688], ["O", 0.9625, 0.0366, 0.7052], ["O", 0.0225, 0.792, 0.7933], ["O", 0.2766, 0.9976, 0.2924], ["O", 0.2268, 0.8628, 0.8818], ["Si", 0.3266, 0.4481, 0.4574], ["O", 0.9825, 0.5471, 0.7903], ["Si", 0.9612, 0.7962, 0.5851], ["Si", 0.6615, 0.372, 0.8072], ["O", 0.0299, 0.4832, 0.6252], ["O", 0.1855, 0.0245, 0.7228], ["O", 0.4463, 0.6589, 0.6698], ["O", 0.4329, 0.1856, 0.4869], ["O", 0.1321, 0.8452, 0.4507], ["Si", 0.4328, 0.0999, 0.4412], ["O", 0.9197, 0.5712, 0.6883], ["O", 0.0165, 0.6969, 0.6037], ["O", 0.7597, 0.8636, 0.6516], ["O", 0.1236, 0.4752, 0.71], ["O", 0.1518, 0.3519, 0.3539], ["O", 0.9987, 0.909, 0.6268], ["O", 0.9501, 0.9142, 0.4473], ["O", 0.3652, 0.8227, 0.2747], ["O", 0.7762, 0.4748, 0.4496], ["Hf", 0.25, 0.102, 0.3415], ["O", 0.6817, 0.2656, 0.7753], ["Si", 0.0383, 0.5935, 0.2786], ["O", 0.3188, 0.2106, 0.5666], ["O", 0.2232, 0.6742, 0.4546], ["Si", 0.6989, 0.8646, 0.7986], ["O", 0.2849, 0.8788, 0.7798], ["O", 0.3784, 0.2755, 0.7418], ["O", 0.6615, 0.4567, 0.3378], ["O", 0.5296, 0.5924, 0.5792], ["Si", 0.7605, 0.4056, 0.3192], ["Si", 0.3957, 0.1578, 0.6011], ["O", 0.9063, 0.8016, 0.7144], ["O", 0.9525, 0.3229, 0.3063], ["O", 0.6804, 0.7079, 0.5041], ["Si", 0.7274, 0.2067, 0.4036], ["O", 0.525, 0.9292, 0.6382], ["O", 0.7402, 0.3218, 0.2704], ["Si", 0.9326, 0.8898, 0.3897], ["Si", 0.9029, 0.8968, 0.6717], ["O", 0.9903, 0.368, 0.8397], ["O", 0.6756, 0.9951, 0.808], ["Hf", 0.0354, 0.9702, 0.7727], ["Si", 0.3127, 0.2054, 0.5097], ["O", 0.1104, 0.7466, 0.261], ["O", 0.3335, 0.3511, 0.4966], ["Hf", 0.1616, 0.7503, 0.8253], ["Si", 0.8337, 0.3934, 0.4798], ["O", 0.9035, 0.7375, 0.3802], ["O", 0.7992, 0.7081, 0.5822], ["Si", 0.9271, 0.4631, 0.8422], ["O", 0.0629, 0.0018, 0.3607], ["Hf", 0.7457, 0.5665, 0.3964], ["O", 0.9886, 0.2325, 0.7575], ["O", 0.5847, 0.7397, 0.8313], ["O", 0.759, 0.3317, 0.5294], ["Hf", 0.3948, 0.6068, 0.8398], ["O", 0.8585, 0.9159, 0.8055], ["Si", 0.2645, 0.8783, 0.259], ["Si", 0.3145, 0.4098, 0.3524], ["O", 0.661, 0.8098, 0.745], ["O", 0.2088, 0.4045, 0.6312], ["O", 0.7896, 0.4568, 0.6112], ["O", 0.8238, 0.2687, 0.449], ["Si", 0.0848, 0.4042, 0.6581], ["O", 0.715, 0.512, 0.7768], ["O", 0.7699, 0.4091, 0.8516], ["O", 0.8579, 0.2113, 0.2188], ["Hf", 0.1069, 0.429, 0.778], ["O", 0.1729, 0.1127, 0.8149], ["O", 0.6464, 0.4749, 0.5407], ["Si", 0.6788, 0.9173, 0.3882], ["Hf", 0.6298, 0.0809, 0.7584], ["O", 0.2733, 0.8019, 0.3771], ["O", 0.3279, 0.2944, 0.3237], ["O", 0.5118, 0.3064, 0.8283], ["O", 0.579, 0.1724, 0.4182], ["O", 0.803, 0.8984, 0.3715], ["O", 0.3024, 0.9412, 0.2059], ["Hf", 0.5945, 0.8395, 0.6836], ["Hf", 0.3694, 0.5711, 0.6109], ["O", 0.6271, 0.6291, 0.4158], ["O", 0.3623, 0.6707, 0.8992], ["O", 0.557, 0.2471, 0.5917], ["O", 0.3784, 0.5642, 0.3348], ["O", 0.7734, 0.3203, 0.3627], ["O", 0.3634, 0.181, 0.6549], ["O", 0.9943, 0.4929, 0.4872], ["O", 0.5941, 0.0209, 0.2162], ["Si", 0.6629, 0.6214, 0.5519], ["Si", 0.2524, 0.8176, 0.4336], ["Si", 0.0696, 0.9231, 0.4811], ["Si", 0.108, 0.5179, 0.4486], ["O", 0.2608, 0.8268, 0.6833], ["Hf", 0.8898, 0.6365, 0.7478], ["Hf", 0.3352, 0.2893, 0.8082], ["O", 0.3596, 0.4046, 0.4068], ["O", 0.4845, 0.8926, 0.7343], ["O", 0.4326, 0.6051, 0.4695], ["O", 0.1764, 0.4272, 0.4587], ["Si", 0.9389, 0.5523, 0.6325], ["O", 0.0216, 0.8558, 0.5332], ["O", 0.0159, 0.5977, 0.8767], ["O", 0.7346, 0.0776, 0.3866], ["O", 0.9647, 0.2476, 0.6632], ["Si", 0.8829, 0.3273, 0.2555], ["O", 0.3336, 0.0989, 0.4001], ["O", 0.0441, 0.4801, 0.3943], ["O", 0.3892, 0.945, 0.4549], ["O", 0.3983, 0.4392, 0.867], ["O", 0.1734, 0.0823, 0.4893], ["O", 0.7529, 0.0793, 0.7104], ["O", 0.2406, 0.6267, 0.8108], ["O", 0.9079, 0.5474, 0.3129], ["O", 0.5522, 0.8472, 0.3525], ["O", 0.3101, 0.6881, 0.5841], ["Si", 0.3354, 0.143, 0.7102], ["H", 0.7639, 0.1352, 0.2174], ["H", 0.5441, 0.9514, 0.2397], ["H", 0.3156, 0.8882, 0.1819], ["H", 0.5368, 0.0591, 0.2102], ["H", 0.4277, 0.7539, 0.9139], ["H", 0.2631, 0.9587, 0.8842], ["H", 0.0131, 0.6071, 0.9109], ["H", 0.4649, 0.4455, 0.8895]]}, "definitions": "The barrier for holes is the channel's valence edge less the insulator's, and that for electrons is the insulator's conduction edge less the channel's. By our own rule, the glass's valence edge passes over one filled level for every 20 anions, which in oxides usually puts it 0.2 to 0.7 eV under the highest, and with nitrogen can put it further. Its conduction edge passes over up to as many empty levels that are spread over fewer than ten atoms.", "run_times": ["r²SCAN and HSE06 on the channel in our DFT code, 2 runs (3 to 12 atoms): 24 to 45 s each on 16 vCPUs (AMD EPYC, Intel Xeon).", "melt, quench and vibrations of the glass with PET-MAD, 6 runs (111 atoms): 2,100 to 2,562 s each on 4 vCPUs (AMD EPYC).", "r²SCAN relaxation of the glass in our DFT code, 6 runs (111 atoms): 136 to 384 s each on 16 vCPUs (AMD EPYC, Intel Xeon).", "levels of the glass in our DFT code, once with HSE06 and twice with dielectric-dependent PBE0, 6 runs (111 atoms): 381 to 595 s each on 16 vCPUs (AMD EPYC, Intel Xeon).", "melt and quench of the film with PET-MAD, 16 runs (141 atoms): 845 to 2,476 s each on 4 vCPUs (AMD EPYC, Intel Xeon).", "relaxation of the sheet on the film with PET-MAD and D3, 16 runs (177 atoms): 141 to 790 s each on 4 vCPUs (AMD EPYC, Intel Xeon).", "r²SCAN+rVV10 relaxation of the stack in our DFT code, 16 runs (177 atoms): 93 to 211 s each on 16 vCPUs (AMD EPYC)."]}